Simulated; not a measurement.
{"formula": "Mg3Co2P2", "space_group": "Cmcm", "property": "electric field gradients and quadrupole couplings", "method": {"name": "r²SCAN", "program": "dft", "known_error": "In our tests on 74 crystals, 83 quadrupole couplings of various elements lay typically 10% from the measured ones, and within 25% four times in five, though small ones can be far off."}, "notes": ["The gradients are for atoms at rest. Vzz is the tensor's principal value of largest size. A coupling is the size of eQVzz/h, for the isotope's tabulated quadrupole moment Q (Stone, IAEA, INDC(NDS)-0833, 2021). A site's number counts its element's sites in the structure's order.", "The remaining notes are on the crystal's structure and ground state.", "r²SCAN puts the magnetic metals Cr, Fe and Co too low in energy beside many of their compounds, so one that has been made can seem unstable, most of all where that element is among its competing phases."], "caution": "Some of these results are doubtful; see the notes after them.", "structure": {"cell": {"a": 3.673, "b": 9.474, "c": 11.622}, "sites": [["Mg", "4c", 0, 0.0129, 0.25], ["Mg", "8f", 0, 0.2785, 0.6045], ["Co", "8f", 0, 0.4331, 0.0868], ["P", "4a", 0, 0, 0], ["P", "4c", 0, 0.3061, 0.25]], "relaxed_in": "r²SCAN", "starting_structure": "a calculated one from the Open Quantum Materials Database"}, "values": {"sites": {"Mg1": {"Vzz_1e21_V_per_m2": -0.59, "asymmetry": 0.97, "isotope": "25Mg", "quadrupole_coupling_size_MHz": 2.82, "highest_NQR_line_MHz": 0.75}, "Mg2": {"Vzz_1e21_V_per_m2": -0.97, "asymmetry": 0.03, "isotope": "25Mg", "quadrupole_coupling_size_MHz": 4.65, "highest_NQR_line_MHz": 1.39}, "Co": {"Vzz_1e21_V_per_m2": -4.66, "asymmetry": 0.15, "Vzz_axis": "along its bonds to Co and P", "isotope": "59Co", "quadrupole_coupling_size_MHz": 47.4, "highest_NQR_line_MHz": 10.1}, "P1": {"Vzz_1e21_V_per_m2": 8.12, "asymmetry": 0.54}, "P2": {"Vzz_1e21_V_per_m2": 1.59, "asymmetry": 0.59}}}, "ground_state": {"method": "r²SCAN", "program": "dft", "energy_above_hull_meV_per_atom": 96, "magnetic_order": "none"}, "notes_on_the_results": {"notes": ["Among the atoms of Co, Vzz lies along 2 different directions.", "By Löwdin's projections, Co's d orbitals hold 8.23 electrons, and dxy + dx²−y² − (dxz + dyz)/2 − dz² is +0.13, with z along the axis of Vzz. These counts move charge from anions to cations, so they compare only between sites with like neighbours, and to about 0.03 electron. A positive imbalance makes Vzz more positive, but uneven p orbitals, which aren't counted, often outweigh it.", "At Mg1, Mg2, P1 and P2, a coarser mesh of k-points may change the gradient by up to a quarter, or by 0.04 × 10²¹ V/m² where it is small.", "Where the asymmetry is near 1, Vzz's sign and axis say little."]}, "run_times": {"this_property": ["r²SCAN single point with electric field gradients, 2 runs (14 atoms): 9 s (480 k-points) and 16 s (1,080 k-points) on 16 vCPUs (AMD EPYC).", "r²SCAN single point (14 atoms, 480 k-points): 16 s on 16 vCPUs (AMD EPYC).", "Together these used 11 vCPU-minutes."]}}